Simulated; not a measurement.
{"formula": "CsCeSiS4", "space_group": "Pnma", "property": "surface energy and band edges", "of": {"face": "(1 1 0)", "termination": "S (out of 3 S), with Cs at 0.46 Å, 2 S (out of 3 S) at 1.28 Å, Si at 1.68 Å, CeS at 2.07 Å, CeS at 2.39 Å, Si at 2.77 Å and 3 S at 3.16 Å beneath it as cut"}, "method": {"name": "r²SCAN+rVV10 on a slab", "program": "dft", "known_error": "Magnets with a gap are untested, and on ten faces of other crystals ionisation energies were on average 0.8 eV too low in r²SCAN and 0.4 eV off in HSE06, and up to 1.7 and 1.1 too low."}, "notes": ["The slab was started in the crystal's magnetic order, and no other was tried at the face.", "Its f electrons can settle in other orbitals than the crystal's, which isn't checked directly. In our tests that moved a metal's surface energy by about 0.1 J/m², and made an oxide's far too high.", "The moments are sizes, for each element's outermost atoms, however deep those lie. Each is within a sphere whose radius is about 0.4 of its atom's shortest bond, so a change in that bond at the face changes the value by that alone.", "The cut isn't flat, but goes round some atoms.", "The cut breaks 8.1 Cs–S (3.48 to 3.67 Å) and 6.5 Ce–S (2.94 to 3.48 Å) bonds per nm², for the two new faces together.", "The slab's atoms weren't shaken in DFT, so any distortion that orders the orbitals at the face may have been missed. In our tests with a U on six faces whose ions have a choice of orbitals, shaking lowered two surface energies, by 12 and 23%.", "The slab is bare and stoichiometric. A learned potential (PET-OMat) chose its cut and starting positions, from which r²SCAN+rVV10 relaxed it, with its middle held. A reconstruction may have been missed.", "The remaining notes are on the crystal's structure and ground state.", "r²SCAN leaves the 4f electron of trivalent Ce at the Fermi level, which can make an insulator a metal. A partly filled 4f shell has several states in r²SCAN, and a calculation can end in one that is up to 0.1 eV per atom above the lowest.", "r²SCAN+rVV10 can choose the wrong magnetic order, or give one to a crystal that really has none."], "caution": "Some of these results are doubtful; see the notes after them.", "values": {"surface_energy_J_per_m2": 0.36, "ionisation_energy_eV": 4.05, "electron_affinity_eV": 3.2, "tensile_surface_stress_averaged_over_directions_N_per_m": -0.1, "outer_atoms_move_out_from_slab_middle_A": {"S": -0.25}, "moment_within_spheres_of_topmost_atoms_μB": {"Ce": 1.0}, "their_moment_within_spheres_in_the_crystal_μB": {"Ce": 0.99}}, "structure": {"cell": {"a": 17.785, "b": 6.665, "c": 6.46}, "sites": [["Cs", "4c", 0.217, 0.25, 0.0082], ["Ce", "4c", 0.4769, 0.25, 0.2118], ["Si", "4c", 0.4124, 0.25, 0.7152], ["S", "4c", 0.0283, 0.25, 0.8676], ["S", "4c", 0.3421, 0.25, 0.4539], ["S", "8d", 0.1056, 0.4988, 0.4114]], "relaxed_in": "r²SCAN+rVV10", "starting_structure": "a calculated one from the Materials Project", "slab": {"atoms": 84, "thickness_A": 18.7, "surface_cell": {"a": 6.46, "b": 18.99, "gamma": 90.0}}}, "ground_state": {"method": "r²SCAN+rVV10", "program": "dft", "energy_above_hull_meV_per_atom": 0, "magnetic_order": "ferromagnetic", "kind_of_order_is_decided_in_this_method": false}, "notes_on_the_results": {"notes": ["Those differ slightly, which adds to the error of any difference between the runs, and can by itself fail a check.", "A calculation of the band edges in HSE06 failed.", "Another cut of this face, which the learned potential puts about as low or lower, wasn't calculated to the end or failed a check.", "The remaining notes are on the crystal's structure and ground state.", "The magnetic order is undecided, since the lowest states are too close to rank with confidence.", "Beside the open 4f shell of trivalent Ce, the gap in r²SCAN+rVV10 usually opens at the 4f levels, and one of this size was typically a third of HSE06's in our tests."]}, "run_times": {"this_property": ["The learned potential PET-OMat, first guess at the structure, which DFT may not use (28 atoms): 17 s on 4 vCPUs (AMD EPYC).", "The learned potential PET-OMat, screening and relaxations of candidate slabs, 4 runs: from 71 s (at most 96 atoms, 1 face) to 8.6 min (at most 96 atoms, 13 faces) on 16 vCPUs, summing to 18 min.", "r²SCAN+rVV10 relaxation in a fixed cell (28 atoms, 16 k-points, spin-polarised, cell with vacuum, 5 steps): 7.4 min on 16 vCPUs (AMD EPYC).", "r²SCAN+rVV10 relaxation in a fixed cell, 3 runs (56 atoms, spin-polarised, cell with vacuum): from 84 min (8 k-points, 6 steps) to 2.4 h (16 k-points, 4 steps) on 32 vCPUs, summing to 6.2 h.", "r²SCAN+rVV10 single point, 4 runs (28 atoms, spin-polarised): from 1.9 min (50 k-points) to 4.6 min (25 k-points, cell with vacuum) on 16 vCPUs, summing to 14 min.", "r²SCAN+rVV10 single point, 3 runs (56 atoms, spin-polarised, cell with vacuum): from 63 min (25 k-points) to 95 min (10 k-points) on 32 vCPUs (Intel Xeon), summing to 4.1 h.", "r²SCAN+rVV10 relaxation in a fixed cell, with its SCF unconverged, 5 runs (spin-polarised, cell with vacuum): from 26 min (56 atoms, 8 k-points) to 2.5 h (84 atoms, 8 k-points) on 16 vCPUs, summing to 5.4 h.", "r²SCAN+rVV10 single point, with its SCF unconverged, 3 runs (56 atoms, spin-polarised, cell with vacuum): from 19 min to 37 min (both of those: 10 k-points) on 16 vCPUs (AMD EPYC), summing to 80 min.", "r²SCAN+rVV10 single point with band energies, with its SCF unconverged (56 atoms, 25 k-points, bands at 16 k-points, spin-polarised, cell with vacuum): 37 min on 16 vCPUs (Intel Xeon).", "r²SCAN+rVV10 single point with band energies (56 atoms, 25 k-points, bands at 16 k-points, spin-polarised, cell with vacuum): 2.5 h on 32 vCPUs (Intel Xeon).", "r²SCAN+rVV10 single point with band energies, 2 runs (28 atoms, bands at 1 k-point, spin-polarised): 77 s (12 k-points) and 1.9 min (36 k-points) on 16 vCPUs.", "r²SCAN+rVV10 relaxation in a fixed cell, out of memory (84 atoms, 8 k-points, spin-polarised, cell with vacuum): 2 s on 32 vCPUs (Intel Xeon).", "r²SCAN+rVV10 relaxation in a fixed cell, 2 runs (8 k-points, spin-polarised, cell with vacuum, 6 steps): 3.7 min (56 atoms) and 8.4 min (84 atoms) on 16 vCPUs.", "r²SCAN+rVV10 single point, 3 runs (spin-polarised, cell with vacuum): from 58 s (56 atoms, 3 k-points) to 6.6 min (84 atoms, 10 k-points) on 16 vCPUs (AMD EPYC), summing to 9.7 min.", "r²SCAN+rVV10 single point with band energies (84 atoms, 10 k-points, bands at 11 k-points, spin-polarised, cell with vacuum): 9.1 min on 16 vCPUs (AMD EPYC).", "HSE06 single point (28 atoms, 12 k-points, spin-polarised): 5.0 min on 32 vCPUs (Intel Xeon).", "HSE06 single point, with its SCF unconverged, 2 runs (56 atoms, 3 k-points, spin-polarised, cell with vacuum): 7.8 to 16 min each on 32 vCPUs.", "Together these used 558 vCPU-hours.", "These runs were for 4 cuts of its faces together."]}}